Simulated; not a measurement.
{"formula": "LaRhPtP2", "space_group": "P4/nmm", "property": "plasma frequency and Fermi velocity", "method": {"name": "r²SCAN", "program": "The DFT code and BoltzTraP2 26.3.1", "known_error": "In our tests on 28 metals, its plasma frequencies missed the measured ones by 13% in the median and were mostly too high, most of all in the magnets Fe and FeSn, at 1.7 and 2.6 times the measured."}, "notes": ["BoltzTraP2 interpolated the bands from 2760 irreducible k-points. The sums over the Fermi surface are at 300 K, without spin–orbit coupling. The plasma frequency is Drude's, unscreened. All electrons are taken to have one mean free path λ, which isn't calculated. Correlations that make electrons heavier are left out.", "These are the figures of the magnetic order that is given, and can change much with that order.", "The remaining notes are on the crystal's structure and ground state.", "The magnetic orders were compared without spin–orbit coupling, which is strong on Rh, and can change which is lowest.", "r²SCAN can give a metal moments that are too large, or that the real one lacks, and can choose the wrong order."], "caution": "The crystal's structure or ground state is in some doubt; see the notes after the results.", "values": {"plasma_frequency_eV": 3.28, "rms_fermi_velocity_1e5_m_per_s": 4.34, "resistivity_times_mean_free_path_1e-16_ohm_m2": 23.1, "lowest_plasma_frequency_eV": 2.6, "highest_plasma_frequency_eV": 3.57, "resistivity_times_mean_free_path_along_best_axis_1e-16_ohm_m2": 19.1, "resistivity_times_mean_free_path_along_worst_axis_1e-16_ohm_m2": 40.0}, "structure": {"origin_choice": 2, "cell": {"a": 4.262, "c": 9.66}, "sites": [["La", "2c", 0.25, 0.25, 0.2512], ["Rh", "2a", 0.75, 0.25, 0], ["Pt", "2c", 0.25, 0.25, 0.6155], ["P", "2b", 0.75, 0.25, 0.5], ["P", "2c", 0.25, 0.25, 0.8707]], "relaxed_in": "r²SCAN", "starting_structure": "a calculated one from the Open Quantum Materials Database"}, "ground_state": {"method": "r²SCAN", "program": "dft", "energy_above_hull_meV_per_atom": 71, "magnetic_order": "antiferromagnetic", "kind_of_order_is_decided_in_this_method": false}, "notes_on_the_results": {"notes": ["The plasma frequency is 3.57 eV in the ab plane and 2.60 along c, with a root mean square of 3.28. On their own k-mesh, these sums have 0.38 states per eV and atom at the Fermi level.", "The resistivity times λ is 19.1 × 10⁻¹⁶ Ω m² in the ab plane and 40.0 along c, with a harmonic mean of 23.1.", "The remaining notes are on the crystal's structure and ground state.", "The magnetic order is undecided, since the lowest states are too close to rank with confidence."]}, "run_times": {"this_property": ["r²SCAN single point with band energies, 20 runs (20 atoms, 256 k-points, spin-polarised): from 25 s (bands at 40 k-points) to 2.0 min (bands at 320 k-points) on 16 vCPUs (AMD EPYC), summing to 25 min.", "BoltzTraP2, band interpolation and Boltzmann transport, 6 runs (20 atoms, 20 bands): from 5 s (40 irreducible k-points) to 77 s (2,760 irreducible k-points) on 4 vCPUs (AMD EPYC), summing to 1.9 min.", "Together these used 6.8 vCPU-hours."]}}